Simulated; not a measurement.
{"formula": "TaRh2Pd", "space_group": "P4/mmm", "property": "optical response and colour of a metal", "method": {"name": "r²SCAN", "program": "dft", "known_error": "In our tests on 21 metals, its reflectance near 633 nm missed the measured one by 4 percentage points in the median, but by 19 to 28 in copper, TiN and AuAl₂, and in an earlier test by 38 in VN."}, "notes": ["The spectrum is that of independent particles, without local fields or spin–orbit coupling. The free electrons' damping isn't calculated, but taken as 0.1 eV. The transitions between bands are smeared by 0.1 eV, and their lifetimes, which would smooth peaks and dips, are left out.", "A reflectance is a flat surface's at normal incidence, and the colour is that of its mirror reflection in daylight. They and ε are means over polarisations. The film is free-standing and has that mean ε, and the sunlight is AM1.5G. The sphere is far smaller than the wavelength, and a value for a range is a mean over photon energy. The dip is the lowest clear local minimum from 390 to 750 nm, and its place is only rough.", "The lowest plasmon is taken as the first energy at which ε₁ rises through zero with an ε₂ under 2, or under 5 if that zero is sharp. The strongest peak of energy loss can lie far higher. Over 8 eV ε₁ often grazes zero, so the plasmon can be many eV wide, and another zero could have counted. Its energy hasn't been tested against measurement."], "values": {"unscreened_plasma_energy_of_free_electrons_eV": 4.66, "least_unscreened_plasma_energy_over_polarisations_eV": 4.45, "polarisation_of_plasmon_and_onset": "none, as they are those of the mean ε", "lowest_plasmon_eV": 9.79, "interband_onset_eV": null, "reflectance_percent": {"450 nm": 63, "550 nm": 60, "633 nm": 59, "650 nm": 58}, "permittivity_at_633_nm": {"ε1": 23, "ε2": 38}, "dip_in_reflectance": {"wavelength_nm": 520, "reflectance_percent": 59}, "interband_ε2": {"0.5 eV": 19, "0.75 eV": 33, "1 eV": 26, "1.25 eV": 32, "1.5 eV": 31, "2 eV": 41, "3 eV": 33, "5 eV": 8.7}, "colour_CIELAB": {"L*": 82, "a*": 2, "b*": -2, "C*": 2}, "sunlight_absorbed_by_an_opaque_piece_percent": 40, "daylight_through_a_10_nm_film_percent": 10, "width_of_hyperbolic_range_eV": 0.0, "absorption_of_a_small_sphere_in_water_um2_per_um3": {"400 to 700 nm": 6.5, "700 to 1350 nm": 3.1}, "mean_interband_ε2_from_800_to_2500_nm": 29}, "structure": {"cell": {"a": 3.937, "c": 3.784}, "sites": [["Ta", "1a", 0, 0, 0], ["Rh", "2e", 0, 0.5, 0.5], ["Pd", "1c", 0.5, 0.5, 0]], "relaxed_in": "r²SCAN", "starting_structure": "a calculated one from the Alexandria database"}, "ground_state": {"method": "r²SCAN", "program": "dft", "energy_above_hull_meV_per_atom": 32, "magnetic_order": "none"}, "notes_on_the_results": {"notes": ["The free electrons' plasma energy is 4.66 eV (4.8 across c and 4.5 along c). The mean ε₁ first rises through zero at 0.66 eV, but with an ε₂ of 38 that is too damped to count as a plasmon. The lowest zero that is sharp, or has little loss, is the plasmon at 9.79 eV.", "Up to 8 eV, the mean ε₂ of the transitions between bands has local peaks of 33 at 0.8 eV, 44 at 2.1 eV, 40 at 2.6 eV and 5.0 at 7.4 eV. It is already over 1 at 0.3 eV, the lowest energy that is looked at, so no onset is given. A clear window, in which it stays under 1 just above the plasmon, is looked for only where the plasmon lies under 5 eV.", "The absorption of a small sphere of it in water has no strong, clear peak between 0.5 and 5 eV, but rises to 44 μm² per μm³ by 5 eV. The sphere's plasmon needs ε₁ near −3.5 and a small ε₂.", "From 2.65 eV to 3.05 eV, ε₁ is negative for one polarisation and positive for another, and that is the widest of several such stretches. But to count as hyperbolic it has to be larger in size than ε₂ in both, and no such range is 0.05 eV wide. Within that stretch it comes nearest at 2.73 eV, where ε is 4.5 + 33i across c and −6.9 + 48i along c."]}, "run_times": {"this_property": ["r²SCAN single point with independent-particle optics (4 atoms, 972 k-points, 72 bands, k·p interpolation between the k-points): 47 s on 4 vCPUs (AMD EPYC)."]}}